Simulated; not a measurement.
{"formula": "TlBa3RhO6", "space_group": "R-3c", "property": "spin–orbit splittings at the band edges", "method": {"name": "r²SCAN with spin–orbit coupling", "program": "dft", "known_error": "In our tests on 11 semiconductors with no atom heavier than tellurium, r²SCAN's split-off energies were typically 5% under the measured ones (in Carrier and Wei, arXiv:cond-mat/0403409), while its gaps are usually too narrow, and its spin splittings have had only one test against measurement (Sakano et al., arXiv:1205.3005)."}, "notes": ["The bands, and so the gap, were made self-consistent with spin–orbit coupling, with no atom moved.", "The crystal has an inversion, which with time reversal keeps every level twofold, so no band's spins are split.", "Coordinates of k are in the reciprocal axes of the conventional cell."], "caution": "The crystal's structure or ground state is in some doubt; see the notes after the results.", "structure": {"cell": {"a": 10.121, "c": 12.05}, "sites": [["Tl", "6a", 0, 0, 0.25], ["Ba", "18e", 0.3651, 0, 0.25], ["Rh", "6b", 0, 0, 0], ["O", "36f", 0.0166, 0.1665, 0.3916]], "relaxed_in": "r²SCAN", "starting_structure": "a guess, made by putting other elements into another crystal's structure, and relaxing or resizing it with learned potentials"}, "values": {"r²SCAN_gap_without_the_coupling_eV": 0.99, "r²SCAN_gap_with_the_coupling_eV": 0.97, "valence_top_at": "zone-boundary point k = (0.5, 0.5, 0)", "conduction_bottom_at": "Γ", "valence_spin_splitting_meV": 0, "valence_spin_splitting_coefficient_α_eV_Å": 0, "conduction_spin_splitting_meV": 0, "conduction_spin_splitting_coefficient_α_eV_Å": 0}, "ground_state": {"method": "r²SCAN", "program": "dft", "energy_above_hull_meV_per_atom": 0, "magnetic_order": "none"}, "notes_on_the_results": {"notes": ["Without the coupling, neither edge is a threefold level that lies clear of the other bands, so no split-off energy is given.", "The remaining notes are on the crystal's structure and ground state.", "In our tests on compounds of Rh, Ir, Pd, Pt or Au with oxygen or a halogen, so narrow a gap in r²SCAN was typically 45 to 65% narrower than HSE06's, which may itself be too wide."]}, "run_times": {"this_property": ["r²SCAN+SOC single point with band energies (22 atoms, 54 k-points, with a search for the band edges over many further k-points): 21 s on 16 vCPUs (Intel Xeon)."]}}